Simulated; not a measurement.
{"title": "A matched pair for the selective deposition of HfO₂: Hf(OiPr)₄, with no inhibitor, on Cu(111) and on hydroxylated Si₃N₄", "precursor": "Hf(OiPr)₄ [tetraisopropoxohafnium]", "series": ["Selective deposition: each precursor, with no inhibitor, on two surfaces. The first is bare Cu(111), and the second is β-Si₃N₄(0001) with 6.0 OH and 6.0 NH per nm²", "Selective deposition: Hf(OiPr)₄ [tetraisopropoxohafnium], with no inhibitor, on two surfaces. The first is bare Cu(111), and the second is each member in turn"], "method": "Plane-wave PAW DFT, on periodic slabs. Learned potentials quenched any glass and proposed the poses and paths, and r²SCAN+rVV10 refined the lowest, so it gives the structures, bond lengths and charges. The other functionals' energies are single points on those structures, with hybrids only where the slab has a gap. A lower pose or path may exist, and only a few sorts of first reaction were searched.", "known_errors": "Such calculations failed our test of whether they predict a measured selectivity. A kinetic rule, which we fixed beforehand, turned their energies into a call of growth on one surface, on the other, or with no selectivity. It was right for 22 of 50 published cases (44%), where always saying “no selectivity” is right for 25. Of the 25 selective cases it got 6 and had 3 backwards, and it called 9 of the other 25 selective. Where all the functionals agreed it was right for 19 of 38. On 24 further cases it got 11, as does that same guess. This tests the slabs, the energies and that rule together, and says nothing of any one energy's accuracy. The simpler comparisons of rates that are given here weren't tested themselves, and neither they nor the methods' agreement should be read as a forecast of whether or where a film grows. Each surface is one small, ideal patch, which is taken to stay as it is. A rate is that of the most reactive site that was found, however scarce, so a face with few such sites can seem as reactive as one with many. Steps, grain boundaries, dirt, later reactions, the precursor's decomposition in the gas and the growth of nuclei are left out, so a ratio of first steps' rates isn't a film's selectivity. This method's transition states missed our check against measurements: r²SCAN+rVV10 put 18 of 19, mostly of small molecules on silicon and metals, lower against the gas than experiments do, and was off by 0.38 eV on average (76% of their mean size, or 3.7 decades in a rate at 250 °C), and rev-vdW-DF2 by 0.30 eV (59%). A second check judged r²SCAN+rVV10's mean errors by pass marks that we fixed beforehand. Its measurements are mostly of small molecules, and its desorptions mostly of weakly bound ones, near 200 K. The 55 free-energy barriers to desorption from metals were 22% off, mostly too high, which passes, but is no better than guessing one value for all (rev-vdW-DF2 was 30% off, mostly too low, and misses). Without Au and Ag r²SCAN+rVV10's error is 32%, which would miss. The 31 on bare oxides and graphite were 18% off, which passes (rev-vdW-DF2 was 29% off, and misses). The 20 prefactors of desorption were 1.5 decades off, mostly too high, which only just passes, but is no better than guessing one value for all. The 16 free-energy barriers to a first reaction on metals were 26% off, mostly too low, which misses (rev-vdW-DF2 was 26% off, mostly too low, and misses). The 14 free-energy barriers to a layer's decomposition on metals were 51% off, mostly too high, which misses, and is no better than guessing one value for all (rev-vdW-DF2 was 50% off, and misses). The worst was four times too high, in a perfect layer that left its fragments no free site, and 3 more layers gave no value. The 10 chances that a precursor reacts at a collision were 4.2 decades off, too high in 8, which misses, and is no better than guessing one value for all (rev-vdW-DF2 was 4.0 decades off, too high in 8, and misses). About half of those references are our estimates from the dose that saturates a face, whereas the calculation is for its best site. The 12 chances that H₂ or CH₄ reacts at a collision with a metal were 1.6 decades off, too high in 12, which passes (rev-vdW-DF2 was 1.0 decades off, too high in 10, and passes). The 43 full layers' densities were 27% off, which misses. On metals the outcome was right for 42 of 43 molecules that react on heating, and 18 of 27 that leave whole, which misses. Another 5 of its slowest cases hadn't ended. No rate was checked for a precursor of Mo, Ru or Hf, on a native oxide, or for any precursor on a layer. The hydroxylated Si₃N₄ slab isn't in its lowest form. The values here count from the slab as it was prepared, unless they say otherwise.", "definitions": "Energies are electronic ones, in eV, with no zero-point term. A binding energy, a top and a reaction energy count from the surface and the molecule apart, and are negative where they lie lower. A reaction's top is its highest saddle, or what stands in for one, and its products may lie higher still. Its barrier is that top above the whole molecule's bound state, as it's given. No barrier was searched between that state and the gas or a path's start, so the desorption barrier is taken as the binding's size. A reaction's values are those of the site where its path was followed, and its product may lie lower at another. A table of the fastest reaction's rates takes each method's own fastest at each temperature. A star marks what is bound to the surface, and ·H a molecule or ligand that has taken up a hydrogen.", "rates": {"about": "Rates are by transition-state theory, from each named method's energies on r²SCAN+rVV10's structures, with a value for each temperature. The spread is the range of the methods' logarithms. rev-vdW-DF2 and optB88-vdW are close kin, so their agreement shows little. Gases are ideal, with their translation, rigid rotation, symmetry number and spin. Calculated vibrations are r²SCAN+rVV10's harmonic ones, of the whole molecule and of the surface's light atoms that it engages. A small imaginary one counts as real, and any under 50 cm⁻¹ is raised to that. Estimated vibrations come from a rule of ours, which turns a gas's rigid motions into soft vibrations and is fitted to calculated ones, so their prefactors are only typical ones. On 919 calculated states, most of them outside that fit, it misses the free energy's thermal part by 12% on average (about 13-fold in a rate at 280 °C), and by far more with bulky ligands, so it's shifted to match a like calculated state where there is one. Every site is taken to cover 0.2 nm², to match the calculated one, to ignore its neighbours and to trap each molecule that strikes it while it's empty. Desorption follows from that by detailed balance. “At once” marks a constant over kT/h, about 10¹³ s⁻¹, where this theory fails and no spread is given. A reaction's rate is how fast an unreacted site is converted for good, if that were its only reaction. A product can fall back until its by-product leaves, or until a further step uses it up, which is assumed to take a second. Only the time that a site spends unreacted is counted, so a rate can exceed that step's. An H atom that splits off an arriving molecule on a metal is assumed not to return. The rate includes the wait for a molecule, so it can't exceed the collisions, and methods that all reach that limit may still differ on the barrier. Tunnelling, other conformers and a weakly bound molecule's free gliding are left out, so the spread isn't the whole error. These are single steps on an ideal face, and not rates of growth.", "celsius": [150, 250, 350], "pressures_Pa": {"precursor": 10}}, "surfaces": {"Cu(111)": {"is": "bare Cu(111)", "work_function_eV": {"r²SCAN+rVV10": 4.94}}, "hydroxylated Si₃N₄": {"is": "β-Si₃N₄(0001) with 6.0 OH and 6.0 NH per nm²", "note": "The crystal's own narrow channels run straight through the slab, to its held back. Its lowest empty level lies at its back.", "slab's_band_edges_from_the_vacuum_eV": {"r²SCAN+rVV10": {"highest_filled": -6.61, "lowest_empty": -1.92}, "HSE06-D3(BJ)": {"highest_filled": -7.25, "lowest_empty": -2.17}}}}, "precursor_on_the_clean_surfaces": {"Cu(111)": {"cell": "1.48 nm², 108 atoms before the gas, 3×3 k-points and 540 eV", "whole_molecule": {"held_by": "2 bonds between its O and the face's Cu and 3 bonds between its Hf and the face's Cu", "shortest_distances_Å": {"its O to the face's Cu": 2.12, "its Hf to the face's Cu": 3.16}, "its_most_stretched_bond": "Hf–O, by 4%", "bader_charge_of_the_bound_molecule_e": -0.06, "binding_energy_eV": {"r²SCAN+rVV10": -1.99, "rev-vdW-DF2": -1.39, "optB88-vdW": -1.7, "spread": "0.60 eV (30%)"}, "vibrations": "calculated", "desorption": {"log10_prefactor_per_second_at_250_C": 19.8, "log10_rate_constant_per_second": {"r²SCAN+rVV10": [-3.6, 0.9, 3.9], "rev-vdW-DF2": [3.6, 6.7, 8.8], "optB88-vdW": [-0.1, 3.7, 6.2], "spread": [7.2, 5.8, 4.9]}}}, "fastest_reaction_by_r²SCAN+rVV10_at_250_C": {"equation": "Hf(OiPr)₄ → C₁₂H₂₇HfO₄* + H*, by C–H scission", "doubts": ["Some of these results are doubtful; see the notes after them."], "sort": "scission of one of its C–H bonds", "lengths_at_its_top_Å": {"C–H, parting": 1.74}, "bader_charge_of_the_gas's_atoms_at_its_end_e": 0.19, "barrier_eV": {"r²SCAN+rVV10": 0.97, "rev-vdW-DF2": 0.99, "optB88-vdW": 1.01, "spread": "0.04 eV (4%)"}, "top_eV": {"r²SCAN+rVV10": -1.02, "rev-vdW-DF2": -0.4, "optB88-vdW": -0.69, "spread": "0.62 eV (61%)"}, "reaction_energy_eV": {"r²SCAN+rVV10": -1.32, "rev-vdW-DF2": -0.68, "optB88-vdW": -0.97, "spread": "0.64 eV (48%)"}, "vibrations": "calculated", "log10_prefactor_per_second_at_250_C": 12.4, "notes_on_the_results": {"doubts": ["By r²SCAN+rVV10 at 250 °C its H could return within a second, so its rate holds only if that H is carried off."]}}, "log10_rate_of_the_fastest_reaction_per_site_per_second": {"r²SCAN+rVV10": [2.7, 3.9, 4.0], "rev-vdW-DF2": [2.3, 1.7, 0.9], "optB88-vdW": [2.2, 3.7, 3.2], "spread": [0.5, 2.2, 3.1]}, "other_reactions": [{"equation": "Hf(OiPr)₄ → Hf(OiPr)₃* + OiPr*", "r²SCAN+rVV10": {"top_eV": -1.44, "reaction_energy_eV": -1.75}, "notes_on_the_results": {"doubts": ["At 250 °C its product mostly falls back."]}}]}, "hydroxylated Si₃N₄": {"cell": "1.50 nm², 150 atoms before the gas, 1×1 k-points and 540 eV", "whole_molecule": {"held_by": "1 bond between its Hf and the face's O and 2 hydrogen bonds between its O and the face's H", "shortest_distances_Å": {"its Hf to the face's O": 2.34, "its O to the face's H": 1.77}, "its_most_stretched_bond": "Hf–O, by 6%", "bader_charge_of_the_bound_molecule_e": 0.04, "binding_energy_eV": {"r²SCAN+rVV10": -1.71, "rev-vdW-DF2": -1.41, "optB88-vdW": -1.86, "HSE06-D3(BJ)": -1.66, "ωB97M-V": -1.81, "spread": "0.45 eV (26%)"}, "vibrations": "calculated", "desorption": {"log10_prefactor_per_second_at_250_C": 21.6, "log10_rate_constant_per_second": {"r²SCAN+rVV10": [2.2, 5.9, 8.4], "rev-vdW-DF2": [5.8, 8.9, 10.9], "optB88-vdW": [0.4, 4.5, 7.2], "HSE06-D3(BJ)": [2.9, 6.5, 8.9], "ωB97M-V": [1.0, 5.0, 7.6], "spread": [5.4, 4.4, 3.7]}}}, "fastest_reaction_by_r²SCAN+rVV10_at_250_C": {"equation": "O–H* + Hf(OiPr)₄ → O–Hf(OiPr)₃* + iPrOH", "sort": "exchange of its OiPr with the face's O–H", "lengths_at_its_top_Å": {"O–H, parting": 1.19, "H–O, forming": 1.23, "Hf–O, forming": 2.24}, "barrier_eV": {"r²SCAN+rVV10": 0.39, "rev-vdW-DF2": 0.38, "optB88-vdW": 0.39, "HSE06-D3(BJ)": 0.4, "ωB97M-V": 0.45, "spread": "0.07 eV (18%)"}, "top_eV": {"r²SCAN+rVV10": -1.32, "rev-vdW-DF2": -1.03, "optB88-vdW": -1.47, "HSE06-D3(BJ)": -1.26, "ωB97M-V": -1.36, "spread": "0.44 eV (33%)"}, "reaction_energy_with_the_by_product_in_the_gas_eV": {"r²SCAN+rVV10": -0.8, "rev-vdW-DF2": -0.63, "optB88-vdW": -0.95, "HSE06-D3(BJ)": -0.87, "ωB97M-V": -0.88, "spread": "0.32 eV (40%)"}, "desorption_barrier_of_the_by_product_eV": {"r²SCAN+rVV10": 0.95, "rev-vdW-DF2": 0.77, "optB88-vdW": 0.93, "HSE06-D3(BJ)": 0.82, "ωB97M-V": 1.0, "spread": "0.23 eV (24%)"}, "vibrations": "calculated", "log10_prefactor_per_second_at_250_C": 12.7}, "log10_rate_of_the_fastest_reaction_per_site_per_second": {"r²SCAN+rVV10": [4.1, 4.1, 4.0], "rev-vdW-DF2": [4.1, 4.0, 3.3], "optB88-vdW": [4.1, 4.1, 4.0], "HSE06-D3(BJ)": [4.1, 4.1, 4.0], "ωB97M-V": [4.1, 4.1, 4.0], "spread": [0.0, 0.1, 0.7]}, "other_reactions": [{"equation": "N–H* + Hf(OiPr)₄ → N–Hf(OiPr)₃* + iPrOH", "doubts": ["Some of these results are doubtful; see the notes after them."], "r²SCAN+rVV10": {"top_eV": -0.53, "reaction_energy_with_the_by_product_in_the_gas_eV": -0.49, "the_same_with_the_product_settled_to_a_lower_form_which_the_rates_do_not_use_eV": -0.63}, "notes_on_the_results": {"doubts": ["Another proposed path, which might be lower, came to nothing in DFT."]}}]}}, "comparison": {"about": "These are calculated steps on ideal slabs, and no forecast of whether or where a film grows, even where the methods agree. A rule that we built on such steps called 22 of 50 published cases of selective deposition rightly (44%), where always saying “no selectivity” gets 25. What follows comes from the same states as the rates above. The precursor's uptake is how often an empty site gains it for at least a second. Where the bound molecule stays that long, every collision is assumed to count, less any that a calculated saddle before that state turns back. Otherwise it's the collisions times the chance of its likeliest reaction that leaves its central atom there. It has a range where a product can fall back or carry that atom off, or where the whole molecule, if it ignored its neighbours, would fill most sites but leaves within a second, as the further step that uses that state up takes a second or no time. Where r²SCAN+rVV10 has a by-product leave within that second, its calculated exit is the further step, and gives no range.", "log10_of_the_precursor's_uptake_on_Cu(111)_over_that_on_hydroxylated Si₃N₄": {"r²SCAN+rVV10": [0.0, 0.0, 0.0], "rev-vdW-DF2": ["-1.2 to 0.0", "-2.3 to -0.6", "-2.4 to -1.0"], "optB88-vdW": [0.0, -0.1, -0.8], "spread": [1.2, 2.3, 2.4]}, "at_250_C": "By r²SCAN+rVV10, on Cu(111) the precursor is taken up by reacting (Hf(OiPr)₄ → C₁₂H₂₇HfO₄* + H*, by C–H scission), at about 10^4 s⁻¹. On Cu(111) that holds only if the H that it loses doesn't return, which is unlikely unless it reacts further, as the step is uphill in free energy even with that H gone as H₂. On hydroxylated Si₃N₄ the precursor is taken up by reacting (O–H* + Hf(OiPr)₄ → O–Hf(OiPr)₃* + iPrOH), at about 10^4 s⁻¹. Its calculated uptake is within tenfold on the two by r²SCAN+rVV10 and optB88-vdW, but left undecided between the two by rev-vdW-DF2. It's over 1 s⁻¹ on both by all 3 methods."}, "run_times": {"about": "Measured hours of all the calculations that this pair draws on, most of which other records share. A card is a GPU.", "programs": ["dft", "dft", "PET-MAD-S 1.6.0", "dft-python", "simple-dftd3 1.7"], "r²SCAN+rVV10": {"core_hours": 2372.7}, "rev-vdW-DF2": {"core_hours": 92.69}, "optB88-vdW": {"core_hours": 110.02}, "HSE06-D3(BJ)": {"core_hours": 19.74, "card_hours": 0.01}, "ωB97M-V": {"core_hours": 80.37, "card_hours": 0.01}, "searches, and other runs": {"core_hours": 420.92, "card_hours": 0.12}}}